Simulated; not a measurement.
{"formula": "Th3P4", "space_group": "I-43d", "property": "piezoelectric response", "method": {"name": "r²SCAN, from the Berry phases and stresses of strained cells, the Born charges and the vibrations at Γ, at 0 K", "program": "dft", "known_error": "In our tests of r²SCAN on three crystals like wurtzite, d₃₃ was 2 to 20% from the measured one, and a soft crystal's coefficients, or those whose electrons' and atoms' parts largely cancel, can be much further off."}, "notes": ["The coefficients are the independent ones of one domain, in Voigt's notation, with x along a and y in the plane of a and b. e is for a held strain, and d for a free crystal. Both change sign in the inverted crystal.", "The values leave out spin–orbit coupling.", "The remaining notes are on the crystal's structure and ground state.", "With spin–orbit coupling a gap in r²SCAN is usually too narrow, so it needn't be nearer the real one than the gap without."], "values": {"largest_longitudinal_e_C_per_m2": 0.56, "largest_longitudinal_d_pC_per_N": 4.8, "largest_shear_d_pC_per_N": 8.3, "size_of_hydrostatic_d_pC_per_N": 0.0, "largest_longitudinal_g_mV_m_per_N": 15.6, "largest_thickness_coupling_k2_percent": 0.5, "largest_shear_thickness_coupling_k2_percent": 1.3, "largest_clamped_film_e31f_C_per_m2": 0.56, "largest_harvesting_figure_GPa": 1.0, "e_C_per_m2": {"e14": -0.49}, "d_pC_per_N": {"d14": -8.3}, "elastic_constants_GPa": {"C11": 195, "C12": 68.6, "C44": 58.4}}, "structure": {"cell": {"a": 8.674}, "sites": [["Th", "12a", 0.375, 0, 0.25], ["P", "16c", 0.078, 0.078, 0.078]], "relaxed_in": "r²SCAN", "starting_structure": "a measured one from the Crystallography Open Database"}, "ground_state": {"method": "r²SCAN", "program": "dft", "energy_above_hull_meV_per_atom": 0, "magnetic_order": "none"}, "notes_on_the_results": {"notes": ["The longitudinal e is largest in size along [111], at −0.56 C/m². Of that, −0.38 comes from the electrons with the atoms held, and −0.18 from the atoms' shifts, to which the vibration at 220 cm⁻¹ (93% P, by kinetic energy) gives −0.21.", "A plate's most nearly longitudinal thickness vibration has a coupling k² of up to 0.5%, with the plate's normal along [111]. Along it, the static permittivity with the cell held is 34.4, and the stiffness against stretching is 188 GPa. A shear thickness vibration's k² is up to 1.3%, with the normal along [110]. Its motion is along (x, y, z) = (0.00, 0.00, 1.00), with an e of 0.49 C/m² in size and a stiffness at zero field of 58.4 GPa. The static permittivity along that normal is 34.4.", "In a film that its substrate holds in the plane, the transverse coefficient e₃₁,f, which is the charge on its faces for a stretch in the plane, is up to 0.56 C/m² in size, with the film's normal along (x, y, z) = (0.42, 0.42, 0.80). With that normal, e₃₁,f is +0.56 C/m² for a stretch along (x, y, z) = (0.71, −0.71, 0.00), against +0.19 for one across that. Of the +0.56, +0.38 comes from the electrons with the atoms held, and +0.18 from the atoms' shifts, to which the vibration at 220 cm⁻¹ (93% P, by kinetic energy) gives +0.21. The harvesting figure e₃₁,f²/ε is up to 1.0 GPa, with the normal along (x, y, z) = (0.42, 0.42, 0.80), where the film's relative permittivity is 34.7.", "In size, the largest longitudinal d is 4.8 pC/N, along [111]. The largest voltage coefficient g of a plate with electrodes on its faces, which is d over the free crystal's permittivity, both along its normal, is 15.6 mV m/N, along [111]. The largest shear coefficient of any cut is 8.3 pC/N in size, with the field along [001], and the shear in the plane normal to the field. The crystal isn't polar, so an equal pressure on all sides gives no polarisation.", "The remaining notes are on the crystal's structure and ground state.", "At its size, the gap in r²SCAN is typically 20 to 40% too narrow, by our tests, and can be under half the real one."]}, "run_times": {"this_property": ["r²SCAN DFPT Γ-point phonons, permittivity and Born charges with their ground state (14 atoms, 5×5×5 k-mesh, further k-points of its own for the field's response): 54 s on 16 vCPUs (AMD EPYC).", "r²SCAN single point with Berry-phase polarisation, 3 runs (14 atoms, 6×6×6 k-mesh): 37 to 89 s each on 4 vCPUs (Intel Xeon), summing to 3.6 min.", "Together these used 29 vCPU-minutes."]}}